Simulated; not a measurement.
{"formula": "CaBi4S7", "space_group": "Cm", "property": "spin–orbit splittings at the band edges", "method": {"name": "r²SCAN with spin–orbit coupling", "program": "dft", "known_error": "In our tests on 11 semiconductors with no atom heavier than tellurium, r²SCAN's split-off energies were typically 5% under the measured ones (in Carrier and Wei, arXiv:cond-mat/0403409), while its gaps are usually too narrow, and its spin splittings have had only one test against measurement (Sakano et al., arXiv:1205.3005)."}, "notes": ["The bands, and so the gap, were made self-consistent with spin–orbit coupling, with no atom moved.", "Coordinates of k are in the reciprocal axes of the conventional cell.", "The remaining notes are on the crystal's structure and ground state.", "Without spin–orbit coupling, the gap in r²SCAN+rVV10 of a compound of Pb, Bi or Po can be far wider than the real one, as it is in PbTe and Bi₂Te₃.", "With spin–orbit coupling a gap in r²SCAN+rVV10 is usually too narrow, so it needn't be nearer the real one than the gap without."], "structure": {"cell": {"a": 13.419, "b": 3.987, "c": 11.855, "beta": 104.1}, "sites": [["Ca", "2a", 0, 0, 0], ["Bi", "2a", 0.1259, 0, 0.4453], ["Bi", "2a", 0.2505, 0, 0.8616], ["Bi", "2a", 0.425, 0, 0.5844], ["Bi", "2a", 0.767, 0, 0.1867], ["S", "2a", 0.0703, 0, 0.656], ["S", "2a", 0.1399, 0, 0.2152], ["S", "2a", 0.3804, 0, 0.072], ["S", "2a", 0.4801, 0, 0.3836], ["S", "2a", 0.6421, 0, 0.9705], ["S", "2a", 0.7868, 0, 0.4591], ["S", "2a", 0.8569, 0, 0.7868]], "relaxed_in": "r²SCAN+rVV10", "starting_structure": "a calculated one from the Alexandria database"}, "values": {"r²SCAN_gap_without_the_coupling_eV": 1.4, "r²SCAN_gap_with_the_coupling_eV": 0.72, "valence_top_at": "zone-boundary point k = (1, 0, −0.5)", "conduction_bottom_at": "near k = (0.96, 0, −0.29)", "valence_spin_splitting_meV": 0, "valence_spin_splitting_coefficient_α_eV_Å": 0.17, "conduction_spin_splitting_meV": 120, "conduction_spin_splitting_coefficient_α_eV_Å": 1.1}, "ground_state": {"method": "r²SCAN+rVV10", "program": "dft", "energy_above_hull_meV_per_atom": 24, "magnetic_order": "none"}, "notes_on_the_results": {"notes": ["Without the coupling, neither edge is a threefold level that lies clear of the other bands, so no split-off energy is given.", "Spins at the valence edge: the band's two branches lie within 1 meV of each other. Near the zone-boundary point k = (1, 0, −0.5) they part by 2αk, with a linear coefficient α of 0.17 eV Å along [0 1 0], 0.09 roughly along [1 0 0], and next to nothing at right angles to both. The spins circle round the point at right angles to k, in Rashba's pattern. Their component along any one axis makes up at most 79% of their squared length, with each direction of k weighted by its splitting squared. Rashba's pattern makes up 87% of the spins' squared length, with the same weights.", "Spins at the conduction edge: the band's two branches lie 115 meV apart. The edge lies 0.111 Å⁻¹ from the zone-boundary point k = (1, 0, −0.5), where time reversal makes them meet, and 50 meV lower than the band there. Near that point they part by 2αk, with a linear coefficient α of 1.10 eV Å roughly along [1 0 −1], 0.97 along [0 1 0], and next to nothing at right angles to both. The edge's offset is partly in a direction with less splitting, and parts the levels only as 0.083 Å⁻¹ would at the largest α. The spins keep mostly to one axis, along [0 1 0]. Their component along it makes up 93% of their squared length, with each direction of k weighted by its splitting squared. But the spin–orbit field that splits the branches keeps less to one axis than the spins do, since they follow it more fully along some axes than along others. The field's share, which is the largest α² over the sum of α² along α's three principal axes, is 56%, and counts as the overall share. Rashba's pattern makes up 36% of the spins' squared length, with the same weights."]}, "run_times": {"this_property": ["r²SCAN single point, 2 runs (12 atoms): 11 s (36 k-points) and 22 s (150 k-points) on 4 vCPUs (AMD EPYC).", "r²SCAN single point with band energies (12 atoms, 36 k-points, bands at 79 k-points): 13 s on 16 vCPUs (AMD EPYC).", "r²SCAN single point with band energies, 2 runs (12 atoms, 36 k-points): 17 s (bands at 21 k-points) and 18 s (bands at 10 k-points) on 4 vCPUs (AMD EPYC).", "r²SCAN+SOC single point with band energies (12 atoms, 36 k-points, with a search for the band edges over many further k-points): 52 s on 16 vCPUs (AMD EPYC).", "Together these used 22 vCPU-minutes."]}}